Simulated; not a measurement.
{"formula": "Sc2Ni3Si5", "space_group": "Cmc2_1", "property": "orbital make-up of the electronic states", "method": {"name": "r²SCAN, with Löwdin's projections of the states", "program": "our DFT code", "known_error": "In our tests on 61 crystals, our DFT code and VASP agreed within 0.05 eV on a centre and 1 point on a share nine times in ten, but another choice of orbitals often changes a share by 10 to 60% of itself, and typically moves a centre by 0.1 eV, or by 0.3 for an early metal's d and 0.7 for a metal's p."}, "notes": ["Our DFT code projects the states on free atoms' orbitals, made orthogonal by Löwdin's method, and our own script averages over energy, so counts and shares are approximate.", "A shell's centre is the mean energy of the middle 80% of its filled states, over all its element's atoms, and its marks are the means around their 10% and 90% points. Its count includes its share of the bonds, so a formally empty shell has one too.", "Energies are from the Fermi level, and states are counted down to −12 eV, or −17 for Sc 3d and Si 3p. A shell may have gaps between its marks, so its centre is a mean and needn't be a level. Weight in a distant band can pull a mark far out, and the centre too.", "Densities of states are of both spins, and are converged to about 5%, except beside narrow peaks and in dips. Those at the Fermi level are averaged over about 0.1 eV, so beside a steep edge they take in its tail.", "The rest of the states lies in shells that aren't named, such as most elements' outer s, or in no orbital, as between the atoms. Most metals' empty p shells aren't projected on, so their neighbours' counts and shares take in part of that weight.", "The d shell of Sc is wide enough to take in part of the neighbours' states, so its weight in the filled states and at the Fermi level can be too high."], "structure": {"cell": {"a": 3.862, "b": 22.461, "c": 6.307}, "sites": [["Sc", "4a", 0, 0.0227, 0], ["Sc", "4a", 0, 0.3263, 0.0092], ["Ni", "4a", 0, 0.1078, 0.263], ["Ni", "4a", 0, 0.2773, 0.4706], ["Ni", "4a", 0, 0.4467, 0.2237], ["Si", "4a", 0, 0.0957, 0.6289], ["Si", "4a", 0, 0.2051, 0.185], ["Si", "4a", 0, 0.2158, 0.7747], ["Si", "4a", 0, 0.3812, 0.5235], ["Si", "4a", 0, 0.4491, 0.8408]], "relaxed_in": "r²SCAN", "starting_structure": "a calculated one from the Alexandria database"}, "values": {"filled_shells": {"Sc 3d": {"electrons_per_atom": 2.1, "centre_eV": -3.13, "lower_mark_eV": -7.9, "upper_mark_eV": -0.8}, "Ni 3d": {"electrons_per_atom": 8.9, "centre_eV": -3.4, "lower_mark_eV": -5.1, "upper_mark_eV": -2.0}, "Si 3p": {"electrons_per_atom": 2.9, "centre_eV": -4.69, "lower_mark_eV": -9.0, "upper_mark_eV": -1.6}}, "states_at_the_fermi_level_per_eV_per_atom": 0.26, "mean_states_per_eV_per_atom_in_ranges_from_the_fermi_level": {"−1.5 to 0 eV": 0.24, "−0.3 to 0 eV": 0.14, "0 to 0.3 eV": 0.4, "0 to 1.5 eV": 0.56}, "shares_at_the_fermi_level_percent": {"Sc 3d": 38, "Ni 3d": 26, "Si 3p": 24, "the rest": 12}, "states_at_the_fermi_level_per_eV_per_atom_of_its_element": {"Sc 3d": 0.49, "Ni 3d": 0.22, "Si 3p": 0.12}}, "ground_state": {"method": "r²SCAN", "program": "our DFT code", "energy_above_hull_meV_per_atom": 67, "magnetic_order": "none"}, "notes_on_the_results": {"notes": ["Within 1.5 eV of the Fermi level the density of states, per eV and atom and averaged over about 0.1 eV, is highest (0.70) at +0.70 eV. Within 1.5 eV of the Fermi level it is lowest (0.11) at −0.20 eV.", "The remaining notes are on the crystal's structure and ground state.", "The crystal lies 67 meV per atom above another structure of this formula, one built by analogy with a form of Sc₂Co₃Si₅, in space group Ibam."]}, "run_times": {"this_property": ["Our DFT code, r²SCAN single point with density of states (20 atoms, 486 k-points, 3,179-point k-mesh for the density of states): 5.2 min on 16 vCPUs (Intel Xeon)."]}}